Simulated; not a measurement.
{"formula": "YOF", "space_group": "P4/nmm", "property": "point defect", "of": {"defect": "N on O's site"}, "method": {"name": "HSE06 supercell at one k-point, with the atoms held where r²SCAN left them after a search in PBEsol, and corrected for its size", "program": "VASP 6.6.1, with our DFT code for the band gap and the permittivities, and pydefect 0.10.1 for the correction", "known_error": "Only two deep acceptors' levels were checked, which were 0.06 and 0.13 eV deeper than measured."}, "notes": ["Charges from +3 to −1 were calculated, in a supercell of 60 atoms whose images lie 10.2 Å apart. There, at one mean-value k-point, away from Γ, VASP relaxed 14 defect structures with PBEsol, and then, with r²SCAN, the best at each charge that the defect held. A relaxation stops, often at its first step in the second functional, once it is predicted to gain under 4 meV more in the first or 8 meV in the second, and that gain is counted. One that runs out of steps may have up to 50 meV left. The size correction (after Kumagai and Oba) uses a static permittivity of 9.2 to 15.8 by axis.", "The remaining notes are on the crystal's structure and ground state.", "A real form can lie above another if it is made at high pressure or temperature. DFT can also misrank two forms, as r²SCAN puts rutile above anatase, and hcp Co above bcc.", "The gap in r²SCAN is typically 20 to 30% too narrow, by our tests."], "caution": "Some of these results are doubtful; see the notes after them.", "values": {"host_band_gap_eV": 6.64, "stable_charges": null, "transition_levels": [{"charges": "+3/+2", "above_valence_band_eV": 1.33, "below_conduction_band_eV": 5.31}, {"charges": "+2/0", "above_valence_band_eV": null, "below_conduction_band_eV": null}, {"charges": "0/-1", "above_valence_band_eV": 2.25, "below_conduction_band_eV": 4.38}]}, "structure": {"origin_choice": 2, "cell": {"a": 3.833, "c": 5.45}, "sites": [["Y", "2c", 0.25, 0.25, 0.2113], ["O", "2a", 0.75, 0.25, 0], ["F", "2b", 0.75, 0.25, 0.5]], "relaxed_in": "r²SCAN", "starting_structure": "a calculated one from the Materials Project"}, "ground_state": {"method": "r²SCAN", "program": "our DFT code", "energy_above_hull_meV_per_atom": 17, "magnetic_order": "none"}, "notes_on_the_results": {"notes": ["VASP then ran HSE06 on five of the defect's structures and on the perfect cell, with the atoms held. Those are the states that were stable in r²SCAN or might become so, and the hybrid hasn't tested any other charge. The valence-band top is the perfect cell's highest level, moved by r²SCAN's step from its k-point to the true top, and the gap of 6.6 eV is HSE06's by our DFT code.", "The study in r²SCAN has these doubts. The closed shell at a charge of +1 came out unstable beside a stable open one, from whose structure it wasn't started. So a lower form or spin of it may have been missed, and its energy and levels aren't settled. The hybrid ran only on its structures, so a level beside a charge of +1 isn't settled here either.", "As the Fermi level rises through the gap, the defect's charge seems to go from +3 to +2, then 0, then −1. (+3/+2) lies 1.33 eV above the valence-band top and 5.31 eV below the conduction-band bottom. (+2/0) isn't settled, and came out 2.23 eV above the valence-band top and 4.40 eV below the conduction-band bottom. It takes more than one electron at once (negative U), and there the charge +1 lies 0.15 eV higher. (0/−1) lies 2.25 eV above the valence-band top and 4.38 eV below the conduction-band bottom.", "Counting from the valence-band top, the study from r²SCAN's energies, in the same gap, has (+3/+2) at 1.33 eV; (+2/0) at 2.12 eV; (0/−1) at 2.32 eV. Not all of that study's levels are settled.", "At a charge of −1, it has 4 Y at 2.18 Å, 4 O at 2.77 Å and 2 F at 2.79 Å, where O had 4 Y at 2.24 Å, 4 O at 2.71 Å and 2 F at 2.73 Å. At a charge of 0, with one unpaired electron and 66% of the atoms' spin on one N, it has 4 Y at 2.28 Å, 4 O at 2.62 to 2.76 Å and 2 F at 2.78 Å, where O had 4 Y at 2.24 Å, 4 O at 2.71 Å and 2 F at 2.73 Å. At a charge of +2, with one unpaired electron and 82% of the atoms' spin on one N and one O, it has 3 O at 1.39 to 2.76 Å, 2 Y at 2.32 Å and 2 F at 2.77 Å, where O had 4 Y at 2.24 Å, 4 O at 2.71 Å and 2 F at 2.73 Å, and lies 0.4 Å off the site, and one O atom has moved 0.9 Å towards the defect's site. At a charge of +3, with two unpaired electrons and 86% of the atoms' spin on one N and one O, it has 4 O at 1.28 to 2.79 Å and 2 F at 2.69 Å, where O had 4 Y at 2.24 Å, 4 O at 2.71 Å and 2 F at 2.73 Å, and lies 0.3 Å off the site, and one O atom has moved 1.2 Å towards the defect's site.", "At a charge of +3, HSE06 leaves a force of 1.0 eV/Å, net of any in the perfect cell, on an atom, so that state might gain up to some tenths of an eV by relaxing.", "No charge more positive than +3 was calculated, though it may reach one, so a level may be missing. Each charge's spin was chosen in PBEsol, at a k-point that splits degenerate levels, so a higher one may be the true one. Only the nearest neighbours are listed, so longer bonds may be left out.", "HSE06 often makes so wide a gap too narrow, by a few tenths of an eV or, in the widest, by over 2 eV, so levels may lie further from one edge or both than is given, and one just inside the true gap may be missed.", "The remaining notes are on the crystal's structure and ground state.", "The crystal lies 17 meV per atom above another structure of this formula, a measured one (COD 2106385) in space group R-3m."]}, "run_times": {"this_property": ["Our DFT code, r²SCAN single point (6 atoms, 108 k-points): 4 s on 4 vCPUs (AMD EPYC).", "Our DFT code, HSE06 single point with band energies (6 atoms, 64 k-points, bands at 4 k-points): 15 s on 16 vCPUs (AMD EPYC).", "Our DFT code, r²SCAN single point with band energies (6 atoms, 216 k-points, bands at 4 k-points): 5 s on 4 vCPUs (AMD EPYC).", "Our DFT code, r²SCAN DFPT Γ-point phonons, permittivity and Born charges with their ground state (6 atoms, 108 k-points, 108-point k-mesh for the density and further k-points of its own for the field's response): 17 s on 4 vCPUs (AMD EPYC).", "pydefect, finite-size charge corrections, 19 runs: 2 to 3 s each on 4 vCPUs, summing to 40 s.", "Its runs, timed or not, include those on the perfect crystal, and the semilocal search for the defect's structures."]}}